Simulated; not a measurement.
{"material": "Pm-3m CoAl(110) on Cmcm SrSn(010)", "family": "joints between two conductors", "design": {"substrate": "SrSn", "film": "CoAl", "fit": 1}, "method": "One abrupt interface between two stoichiometric slabs in vacuum, at 0 K, with the film strained to the substrate. Indices are on the axes of each space group's standard setting. Each crystal was relaxed beforehand in r²SCAN+rVV10 in VASP. The learned potential PET-MAD ranked its faces and endings, and with D3 chose the arrangement, and but for magnetic metals and some other magnets set the film's thinning and inner displacements and each slab's far face, which DFT holds as they are. r²SCAN+rVV10 in our DFT code (PAW, 480 eV, dipole correction) relaxed up to 6 Å on each side of the interface, and the same atoms of each slab alone, for up to three pairs of endings. The values are those of the pair with the highest work of separation less the cost of its two cuts, which is the potential's less what the bare slabs gain in DFT.", "check_against_measurements": {"summary": "The works were compared with published values for 30 pairs. The 6 pairs of solid elements, whose values rest on estimated surface energies, were 0.27 J/m² off (root mean square), but the 24 of a metal on a carbide, nitride or boride, mostly measured as liquid drops and then raised by 28% (the median by which the solid metals' calculated surface energies exceed their liquids' measured surface tensions), were 1.3 J/m² too high on average, and their differences hardly beat predicting none (1.15 against 1.26 J/m²). The work functions of 41 faces, nearly all of elements, were 0.31 eV off, and 0.11 eV too low on average. Works between other compounds, and the distance, are unchecked. About a fifth of the library was added after this comparison: most of its magnets, ordered alloys and semimetals, every crystal of over 24 atoms, and those with Pr, Nd or a noble gas.", "properties": {"work of separation": {"bar": "missed, with an error in a change of 1.18 J/m², against a bar of 0.45 and 1.44 for predicting no change", "least_change_taken_as_resolved": "1.45 J/m²"}, "contact potential": {"bar": "missed, with an error in a change of 0.41 eV, against a bar of 0.30 and 0.82 for predicting no change", "least_change_taken_as_resolved": "0.45 eV"}}}, "warnings": ["Nothing tests how far the two crystals would react in time, or whether this interface could be grown. Other faces, endings or oxygen contents can give very different values."], "substrate": {"formula": "SrSn", "space_group": "Cmcm", "lattice_lengths_A": [5.071, 12.067, 4.5], "face": "(010)", "cells_in_the_ending": 1, "outer_planes_before_relaxing": "Sr, Sn at 0.7 Å, Sn at 2.6 Å", "on_the_relaxed_bare_face": "each element's outermost atom lies at a depth of 0.0 Å for Sr and 0.5 Å for Sn", "bare_work_function_eV": 2.16}, "film": {"formula": "CoAl", "space_group": "Pm-3m", "lattice_lengths_A": [2.817, 2.817, 2.817], "face": "(110)", "cells_in_the_ending": 1, "outer_planes_before_relaxing": "CoAl, CoAl at 2.0 Å", "on_the_relaxed_bare_face": "each element's outermost atom lies at a depth of 0.0 Å for Al and 0.2 Å for Co", "note": "The lattice lengths are the unstrained crystal's, and the bare levels the strained film's.", "bare_work_function_eV": 5.0}, "fit": "6 cells of CoAl(110) on 3 of SrSn(010), with [1-11] along [100], in 68.4 Å² and 96 atoms; the film is strained by +3.9% and −2.2% in the plane and −0.1% along its normal", "values": {"work_of_separation_J_per_m2": 1.38, "shortest_distance_across_A": 2.67, "contact_potential_eV": 2.84}, "standard_errors": {}, "definitions": {"work_of_separation_J_per_m2": "The energy to part the interface into two relaxed slabs, with the film still strained.", "shortest_distance_across_A": "The shortest distance between an atom of the substrate and one of the film.", "contact_potential_eV": "The film's work function less the substrate's, on the bare faces that join."}, "search": ["the learned potential PET-MAD, with D3's dispersion, relaxed 32 placings, and has a work of separation of 1.44 J/m² for this one", "SrSn ends, before relaxing and in one cell of its face, in Sr, Sn at 0.7 Å, Sn at 2.6 Å", "CoAl ends, before relaxing and in one cell of its face, in CoAl, CoAl at 2.0 Å"], "other_endings": [], "bonding": "shortest distance across 2.67 Å (Co–Sn, the film's atom first); contacts within 1.17 times their covalent radii and 0.7 Å of both atoms' shortest: Co–Sn 2.9 per nm² at 2.67–2.70 Å, Co–Sr 8.8 per nm² at 2.79–3.36 Å, Al–Sr 5.8 per nm² at 3.09–3.13 Å", "structure": {"cell_A": [[0.0, 5.071, 0.0], [-13.499, 0.0, 0.0], [0.0, 0.0, 34.56]], "symbols": "Sr Sn Sn Sr Sr Sn Sn Sr Sr Sn Sn Sr Sr Sn Sn Sr Sr Sn Sn Sr Sr Sn Sn Sr Co Al Co Al Co Al Co Al Co Al Co Al Co Al Co Al Co Al Co Al Co Al Co Al Co Al Co Al Co Al Co Al Co Al Co Al Co Al Co Al Co Al Co Al Co Al Co Al Co Al Co Al Co Al Co Al Co Al Co Al Co Al Co Al Co Al Co Al Co Al Co Al", "substrate_atoms": 24, "positions_from_the_learned_potential_A": [[-7.87, 2.54, 6.53], [-5.62, 0.0, 7.04], [-7.87, 0.0, 9.0], [-5.63, 2.54, 9.71], [-7.88, 0.0, 12.52], [-5.7, 2.62, 13.25], [-7.85, 2.54, 15.75], [-5.35, 0.13, 15.53], [-3.37, 2.54, 6.53], [-1.13, 0.0, 7.04], [-3.37, 0.0, 9.0], [-1.13, 2.54, 9.71], [-3.43, 0.05, 12.36], [-1.1, 2.53, 12.96], [-3.23, 2.61, 15.0], [-1.14, 0.01, 15.31], [-12.37, 2.54, 6.53], [-10.12, 0.0, 7.04], [-12.37, 0.0, 9.0], [-10.12, 2.54, 9.71], [-12.31, 5.03, 12.37], [-10.06, 2.45, 13.29], [-12.53, 2.48, 15.08], [-10.38, 4.95, 15.55], [-10.06, 1.69, 27.87], [-12.32, 0.84, 28.03], [-11.19, 5.07, 25.95], [-11.19, 2.53, 25.99], [-10.07, 1.69, 23.99], [-12.32, 0.84, 24.0], [-11.2, 5.07, 22.02], [-11.2, 2.53, 22.02], [-10.07, 1.7, 20.07], [-12.34, 0.87, 20.02], [-11.17, 0.01, 18.2], [-11.16, 2.53, 17.99], [-12.31, 3.38, 27.87], [-1.07, 2.53, 28.03], [-13.44, 1.69, 25.95], [-13.44, 4.22, 25.99], [-12.32, 3.38, 23.99], [-1.07, 2.53, 24.0], [-13.45, 1.69, 22.0], [-13.45, 4.22, 22.0], [-12.32, 3.37, 20.05], [-1.07, 2.53, 19.94], [-13.41, 1.64, 17.96], [-13.4, 4.19, 18.03], [-3.32, 1.69, 27.87], [-5.57, 0.84, 28.03], [-4.44, 5.07, 25.95], [-4.44, 2.53, 25.99], [-3.32, 1.69, 23.99], [-5.57, 0.84, 24.0], [-4.44, 5.06, 22.02], [-4.44, 2.53, 22.02], [-3.32, 1.69, 20.05], [-5.58, 0.86, 20.04], [-4.46, 5.06, 18.19], [-4.47, 2.54, 17.97], [-1.07, 5.07, 27.87], [-3.32, 4.22, 28.03], [-2.2, 3.38, 25.95], [-2.2, 0.84, 25.99], [-1.07, 5.07, 23.99], [-3.32, 4.22, 24.0], [-2.19, 3.37, 22.0], [-2.19, 0.84, 22.0], [-1.07, 5.07, 20.03], [-3.3, 4.2, 20.02], [-2.22, 3.42, 17.98], [-2.24, 0.88, 18.05], [-5.57, 3.38, 27.87], [-7.82, 2.53, 28.03], [-6.69, 1.69, 25.95], [-6.69, 4.22, 25.99], [-5.57, 3.38, 23.99], [-7.82, 2.53, 24.0], [-6.69, 1.68, 22.03], [-6.69, 4.22, 22.02], [-5.57, 3.36, 20.07], [-7.82, 2.53, 20.03], [-6.71, 1.68, 18.04], [-6.71, 4.22, 18.12], [-7.82, 5.07, 27.87], [-10.07, 4.22, 28.03], [-8.94, 3.38, 25.95], [-8.94, 0.84, 25.99], [-7.82, 5.07, 23.99], [-10.07, 4.22, 24.0], [-8.94, 3.38, 22.03], [-8.95, 0.85, 22.03], [-7.82, 5.07, 20.09], [-10.06, 4.2, 20.05], [-8.93, 3.39, 18.05], [-8.93, 0.84, 18.11]], "relaxed_positions_A": [[-7.87, 2.54, 6.53], [-5.62, 0.0, 7.04], [-7.87, 0.0, 9.0], [-5.63, 2.54, 9.71], [-7.89, -0.0, 12.5], [-5.75, 2.59, 13.19], [-7.85, 2.53, 15.75], [-5.37, 0.09, 15.51], [-3.37, 2.54, 6.53], [-1.13, 0.0, 7.04], [-3.37, 0.0, 9.0], [-1.13, 2.54, 9.71], [-3.45, 0.02, 12.37], [-1.1, 2.52, 12.96], [-3.28, 2.57, 14.91], [-1.17, -0.01, 15.34], [-12.37, 2.54, 6.53], [-10.12, 0.0, 7.04], [-12.37, 0.0, 9.0], [-10.12, 2.54, 9.71], [-12.3, 5.03, 12.39], [-10.05, 2.46, 13.25], [-12.52, 2.5, 15.05], [-10.36, 4.97, 15.54], [-10.05, 1.7, 27.92], [-12.3, 0.85, 28.07], [-11.18, 5.08, 25.99], [-11.18, 2.54, 26.03], [-10.06, 1.7, 24.04], [-12.31, 0.85, 24.05], [-11.19, 5.08, 22.05], [-11.19, 2.54, 22.06], [-10.06, 1.71, 20.11], [-12.32, 0.87, 20.04], [-11.16, 0.02, 18.2], [-11.15, 2.53, 18.02], [-12.3, 3.39, 27.92], [-1.06, 2.54, 28.07], [-13.43, 1.7, 25.99], [-13.43, 4.23, 26.03], [-12.31, 3.39, 24.04], [-1.06, 2.54, 24.05], [-13.44, 1.7, 22.04], [-13.43, 4.23, 22.04], [-12.3, 3.37, 20.08], [-1.06, 2.54, 19.98], [-13.41, 1.65, 17.98], [-13.39, 4.19, 18.07], [-3.3, 1.7, 27.92], [-5.55, 0.85, 28.07], [-4.43, 5.08, 25.99], [-4.43, 2.54, 26.03], [-3.31, 1.7, 24.04], [-5.56, 0.85, 24.05], [-4.43, 5.08, 22.05], [-4.43, 2.54, 22.06], [-3.31, 1.72, 20.09], [-5.56, 0.87, 20.06], [-4.44, 5.06, 18.19], [-4.46, 2.54, 17.99], [-1.05, 5.08, 27.92], [-3.3, 4.24, 28.07], [-2.18, 3.39, 25.99], [-2.18, 0.85, 26.03], [-1.06, 5.08, 24.04], [-3.31, 4.23, 24.05], [-2.17, 3.39, 22.04], [-2.18, 0.85, 22.04], [-1.05, 5.08, 20.07], [-3.3, 4.22, 20.05], [-2.21, 3.45, 18.02], [-2.22, 0.9, 18.09], [-5.55, 3.39, 27.92], [-7.8, 2.54, 28.07], [-6.68, 1.7, 25.99], [-6.68, 4.23, 26.03], [-5.56, 3.39, 24.04], [-7.81, 2.54, 24.05], [-6.68, 1.69, 22.06], [-6.68, 4.23, 22.06], [-5.56, 3.37, 20.11], [-7.81, 2.54, 20.05], [-6.71, 1.69, 18.05], [-6.68, 4.23, 18.16], [-7.8, 5.08, 27.92], [-10.05, 4.24, 28.07], [-8.93, 3.39, 25.99], [-8.93, 0.85, 26.03], [-7.81, 5.08, 24.04], [-10.06, 4.23, 24.05], [-8.93, 3.39, 22.06], [-8.93, 0.85, 22.07], [-7.81, 5.08, 20.11], [-10.05, 4.21, 20.07], [-8.91, 3.39, 18.05], [-8.93, 0.84, 18.14]], "largest_force_eV_per_A": 0.03}, "run_times": ["structure search with the learned potential PET-MAD and D3 (96 atoms): 103 s on 16 vCPUs (AMD EPYC).", "r²SCAN+rVV10 relaxation of a slab in our DFT code, 3 runs (24 to 96 atoms): 27 to 467 s each on 16 vCPUs (AMD EPYC, Intel Xeon).", "r²SCAN+rVV10 single point of a slab in our DFT code, 2 runs (72 to 96 atoms): 80 to 171 s each on 16 vCPUs (AMD EPYC).", "r²SCAN+rVV10 single point of a slab in our DFT code (24 atoms): 48 s on 16 vCPUs (AMD EPYC)."]}